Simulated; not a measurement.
{"film": "amorphous In–Ga oxide (In:Ga = 1:2)", "defect": "one added H", "method": "Plane-wave PAW DFT in VASP 6.6.1, with the potentials In_d, Ga_d_GW, Zn, O and H, at 450 eV, in a periodic amorphous cell of about 72 metal atoms, made self-consistent at the one k-point (¼, ¼, ¼). Each run begins with a rough one in PBEsol, which in a charged cell gives a BRMIX warning, as it starts from neutral atoms. Every run is a single point at a structure that r²SCAN relaxed in our DFT code, in a cell that a learned potential had quenched. A defect's structure is a minimum from a search about one site. It needn't be the lowest there, nor its charge the stable one. The cell has one defect for about 100 O, and a uniform background cancels any charge. Its O are matched to the perfect film's by the least movement, which also names any vacant site, and a distance from the defect is from the nearest of that site and its H. r²SCAN and LAK are meta-GGAs, and HSE06 is a screened hybrid. A shift is a core electron's binding energy, as XPS sees it, less its element's mean in the perfect cell. An initial-state shift has no hole, and is that of the depth of r²SCAN's 1s level, for the metals too. A shift with the hole comes from the cost in total energy of taking an electron from one atom's O 1s, In 3d, Ga 2p or Zn 2p shell and out of the cell, while the valence electrons relax, without spin, and the atoms and the other core electrons are held. That cost less the 1s level's depth is set against its mean over eight O, or two atoms of that metal, drawn at random from the perfect cell, and the difference is added to the initial-state shift. A defect's cell is aligned with the perfect one on the levels of the half of the atoms that lie furthest from the defect. The atoms described are any hydroxyl's O, the nearest metal to any H on metal and, where electrons are trapped, the nearby metal or pair of metals whose spheres gain most s electrons in r²SCAN. Beside an H, those must also match the metals that hold the electrons in our DFT code. If that leaves no O or no metal, the most changed one is added, which is that within 4 Å whose 1s level the defect moves most, up or down. In, Ga and Zn count as bonded to O within 2.65, 2.35 and 2.5 Å, and to H within 2.45, 2.2 and 2.25, and H to O within 1.3.", "film's_making": "The film is modelled by 8 cubic, periodic and stoichiometric cells of 180 atoms, with no surface and no hydrogen of their own. A learned potential cooled each from a melt, at 10 K/ps from 1,900 to 700 K, at no pressure. r²SCAN relaxed the cells to zero pressure, though a cube keeps a shear stress of about 1 GPa, and aged them: it put a vacancy (neutral, and +2) or a proton at each O, or a hydride beside each metal atom, relaxed, undid that and relaxed again, and kept any form that was over 0.04 eV lower with no O–O or metal–metal bond. A wider search can still find lower ones. A sputtered or ALD film isn't made so, and its structure may differ.", "known_errors": "An initial-state shift can have the wrong sign beside a defect: in our first 450 or so defects, r²SCAN's hole added 0.4 to 1.0 eV at a hydroxyl, and took 0.3 to 1.0 eV from a metal with trapped electrons, 0.2 ± 0.1 from a hydride's metal and 0.1 ± 0.2 from an O beside a vacancy. Beside a charged defect that was alone, with no free carriers, the shifts would be roughly 0.2 eV higher for each positive charge and lower for each negative one, which can be 100% of them, and that isn't added. The few drawn atoms leave the zero of the shifts with a hole unsure by about 0.04 eV, or 8% of a shift of 0.5 eV. In five defects' cells, a cutoff of 600 eV or four k-points moved r²SCAN's shifts by at most 0.01 eV, or 2% of their mean size. Between gases, such shifts were within about 5% of those of PySCF with all electrons, though each metal had only two or three gases. No larger cell was tried, and no second code has repeated a film.", "lab_check": "Against hydroxyls' measured O 1s shifts in eight crystalline hydroxides and oxyhydroxides, r²SCAN's were 14% (0.16 eV) off on average, mostly too small, which passes our bar of 25%. LAK's and HSE06's were 12% off. In amorphous InGaZnO₄, ZnGa₂O₄ and ZnAl₂O₄, seven separations of O 1s from a metal's line, less the same in that metal's own oxide, were 92% (0.23 eV) off in r²SCAN, which misses that bar, though the sources themselves scatter by 0.1 to 0.3 eV. The shifts of metal–metal bonds in GaSe and InSe had the right sign and were 33% too small, but are too few for a test. No shift at a vacancy or a hydride was checked.", "series": "XPS shifts: added H atoms in amorphous In–Ga oxide (In:Ga = 1:2)", "cell": {"name": "cell 5, site 73", "atoms_with_no_defect": "In24 Ga48 O108", "side_Å": 13.04, "film's_density_g/cm³": 5.82}, "charge": "−1", "hydrogen_is": "a hydroxyl", "atoms_within_4_Å_of_the_defect_or_described_below,_by_their_numbers_in_this_cell,_xyz_in_Å": "H 180: 0.00 0.00 0.00; O 138: 0.79 0.36 0.45; Ga 61: -2.01 -1.41 -0.10; Ga 55: 1.18 -0.87 2.10; O 114: -0.47 0.78 -2.41; In 1: 0.35 2.48 0.74; Ga 71: -2.40 0.61 1.36; In 4: 2.76 -0.37 -0.53; O 158: 1.98 -1.92 0.69; O 76: -0.56 -0.97 2.63; O 157: -0.93 -2.84 -0.64; O 120: 1.77 -1.20 -2.28; O 110: -1.58 2.30 1.51; O 73: 1.43 2.84 -1.02; Ga 42: 0.28 -0.66 -3.31; Ga 40: 0.91 2.13 -2.62; In 19: 0.89 -3.62 -0.01; O 178: 2.71 0.09 2.56; O 140: 1.46 2.43 2.50; O 97: 3.51 1.41 0.30; O 111: -3.30 -1.26 -1.50; O 117: -1.94 3.03 -1.35; O 84: -2.90 -2.25 1.33", "about_this_form": ["Its H is bonded as at charge +1, and metals nearby trap the two further electrons. Except in Ga-rich films with no In, such forms nearly always lie over their site's form at +1 in HSE06, even with the Fermi level at the conduction edge.", "The film doesn't go back once this defect is undone, so its changes include a lasting rearrangement."], "atoms": [{"line": "O 1s of atom 138", "is": "a hydroxyl's O", "neighbours_(and_how_many_O_each_metal_has)": "Ga at 2.10 Å (5 O), In at 2.18 Å (5 O), In at 2.32 Å (6 O); H at 0.976 Å", "from_the_defect_Å": 0.98, "in_the_perfect_film": "Ga at 1.86 Å (4 O), Ga at 1.87 Å (4 O), In at 2.29 Å (5 O)", "moved_from_there_Å": 2.0, "initial-state_shift_in_r²SCAN_eV": 1.14, "of_which_the_change_from_the_perfect_film_eV": 1.21, "shift_with_the_hole_eV": {"r²SCAN": 1.56, "LAK": 1.66, "HSE06": 1.57}}, {"line": "Ga 2p of atom 61", "is": "a metal with a share of the trapped electrons", "neighbours": "O at 1.87, 1.89 and 1.91 Å; nearest metal Ga at 2.53 Å", "from_the_defect_Å": 2.46, "in_the_perfect_film": "O at 1.82, 1.86, 1.88 and 1.88 Å; nearest metal Ga at 2.98 Å", "moved_from_there_Å": 0.29, "s_electrons_gained_in_r²SCAN": 0.11, "initial-state_shift_in_r²SCAN_eV": -0.05, "of_which_the_change_from_the_perfect_film_eV": 0.05, "shift_with_the_hole_eV": {"r²SCAN": -0.5, "LAK": -0.55, "HSE06": -0.53}}, {"line": "Ga 2p of atom 71", "is": "a metal with a share of the trapped electrons", "neighbours": "O at 1.88, 1.92 and 1.93 Å; nearest metal Ga at 2.53 Å", "from_the_defect_Å": 2.83, "in_the_perfect_film": "O at 1.84, 1.87, 1.87 and 1.87 Å; nearest metal Ga at 2.95 Å", "moved_from_there_Å": 0.32, "s_electrons_gained_in_r²SCAN": 0.08, "initial-state_shift_in_r²SCAN_eV": 0.24, "of_which_the_change_from_the_perfect_film_eV": -0.04, "shift_with_the_hole_eV": {"r²SCAN": -0.21, "LAK": -0.24, "HSE06": -0.24}}], "other_atoms_within_4_Å": {"columns": "the atom (and its neighbours), its distance from the defect in Å, its initial-state shift in r²SCAN, and the change in that from the perfect film, in eV", "rows": ["Ga 55 (5 O, was 4 O) 2.56 0.32 0.14", "O 114 (Ga3) 2.57 0.38 0.14", "In 1 (5 O) 2.61 0.09 0.09", "In 4 (6 O, was 5 O) 2.83 0.27 0.28", "O 158 (In3Ga, was In2Ga) 2.85 0.45 0.18", "O 76 (Ga3) 2.86 0.08 0.07", "O 157 (In2Ga) 3.06 -0.11 0.02", "O 120 (InGa2) 3.13 0.45 0.01", "O 110 (InGa2) 3.17 -0.06 -0.01", "O 73 (In2Ga) 3.34 0.08 -0.16", "Ga 42 (4 O) 3.39 0.10 0.00", "Ga 40 (4 O) 3.49 0.12 -0.08", "In 19 (5 O) 3.73 0.28 0.13", "O 178 (Ga3) 3.73 -0.03 0.07", "O 140 (In2Ga) 3.78 -0.26 -0.12", "O 97 (In2Ga2, was InGa2) 3.80 -0.38 0.29", "O 111 (InGa2) 3.83 0.22 0.01", "O 117 (Ga3) 3.84 0.15 0.04", "O 84 (InGa2) 3.91 -0.11 -0.10"]}, "initial-state_shifts_in_r²SCAN_of_the_cell's_107_O_other_than_a_hydroxyl's": {"mean_change_from_the_perfect_film_of_the_13_within_4_Å_eV": 0.03, "greatest_eV": {"here": 1.01, "at_the_same_sites_in_the_perfect_film": 0.81}, "number_over_+0.8_eV": {"here": 1, "at_the_same_sites_in_the_perfect_film": 2}}, "rough_addition_to_the_shifts_beside_the_defect_if_it_were_alone,_with_no_background_or_free_carriers,_as_a_point_charge_in_the_film's_calculated_static_permittivity_eV": -0.2, "mean_seconds_for_one_hole_on_16_vCPUs,_with_the_last_two_starting_from_r²SCAN's_orbitals": {"the start in PBEsol": 395, "r²SCAN": 472, "LAK": 669, "HSE06": 3315}, "run_times": ["r²SCAN ground state, with core levels and field gradients, in VASP, 2 runs (180 to 181 atoms): 661 to 662 s each on 16 vCPUs (AMD EPYC, Intel Xeon).", "single points with a core hole in r²SCAN, then LAK, then HSE06, in VASP, 3 runs (181 atoms): 3,119 to 7,068 s each on 16 vCPUs (AMD EPYC).", "LAK ground state, with core levels and field gradients, in VASP (181 atoms): 952 s on 16 vCPUs (AMD EPYC).", "HSE06 ground state, with core levels and field gradients, in VASP (181 atoms): 3,232 s on 16 vCPUs (AMD EPYC)."]}